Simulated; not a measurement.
{"fragment": "CH3CO", "formula": "C2H3O", "face": "Rh(100)", "about": "Part of a network of reactions for the thermal atomic layer deposition of Rh on itself. The slab was cut from the crystal at rev-vdW-DF2's lattice (a = 3.811 Å), and is 7.6 Å thick, with its lowest 60% of atoms held. In rev-vdW-DF2 its surface energy is 14% above that of the lowest face that was tried, (111). In rev-vdW-DF2's tests of this slab with Cl, CO and an adatom, a finer k-mesh than the energies' moved an energy of adsorption by up to 0.01 eV (0.6%), a wider cell (where the site was the same) by 0.007 eV (0.4%), and more held layers by 0.02 eV (1.1%), where the percentages are of those energies' mean size.", "method": "Plane-wave PAW DFT. rev-vdW-DF2 made the structures and vibrations, from starts that learned potentials proposed, and r²SCAN+rVV10, optB88-vdW and RPBE are single points on those structures. optB88-vdW is close kin to rev-vdW-DF2, so their agreement shows little, and RPBE has no dispersion, so it binds large fragments too weakly. A star marks what is adsorbed. Each fragment is alone in its cell on a clean face, where a film that grows is crowded and rough. Energies are electronic, with no zero-point energy unless they say so. The slab is Rh80, with its lowest 48 atoms held, in a cell of 1.16 nm² by 25 Å, with a dipole correction. Its k-mesh is 2×2 shifted for structures and 3×3 for energies, which are extrapolated from a Gaussian smearing of 0.2 eV. Each energy had a search for lower electronic states. rev-vdW-DF2's also tested for a magnet, and the other methods have spin only where it found one. Free molecules and solids were relaxed in rev-vdW-DF2 too, in cells and meshes of their own, and each method has one cutoff for them and the slab. Atoms count as bonded within 1.22 times the sum of their covalent radii plus 0.1 Å, and hollows of different stacking aren't told apart. Wavenumbers are with the slab held still, so by the reduced mass the stretch of a bond to one of its atoms is too low, by up to about half where that atom is much the lighter.", "search": "The learned potential PET-MAD relaxed 112 starts, which were made by docking it at random sites. It then tried 64 changes to the lowest. Another learned potential relaxed 144 more starts. DFT relaxed 2 of the proposed structures.", "known_errors": ["Against 9 binding energies of H, O and small molecules on Ru, Rh and Ir, derived from measurements, the mean absolute error was 0.33 eV (29% of the mean size) in rev-vdW-DF2, 0.49 (43%) in r²SCAN+rVV10, 0.33 (29%) in optB88-vdW and 0.29 (25%) in RPBE. In rev-vdW-DF2, all of them were too strong. RPBE's error is mostly that of NH₃ and two alkanes, which it binds too weakly or not at all. In rev-vdW-DF2, 7 differences between them of over 0.2 eV (0.61 on average) were 25% off, and 100% had the right sign. So rev-vdW-DF2 missed our pass mark (0.2 eV and 25%, with differences under 50% off and 85% right in sign). Trends between faces are barely tested. No measured case had a halogen, a precursor or a large ligand, or was on Mo or a compound.", "A random 75 early fragments were searched again, about three times as hard and from another seed. In rev-vdW-DF2 that found a state over 0.1 eV lower (3% of a mean formation energy) in 6 of them, by at most 0.8 eV. The larger ones among them had had about 50 to 65 starts on PET-MAD, where later ones have 112."], "first_starts_that_became_something_else_on_PET-MAD": {"CH2CO* + H*": 1}, "formation_energy_eV": {"reaction": "2 CH4(g) + H2O(g) → CH3CO* + 3.5 H2(g)", "rev-vdW-DF2": 1.05, "r²SCAN+rVV10": 1.09, "optB88-vdW": 1.01, "RPBE": 2.14, "range": "1.13 eV, 85% of their mean size (0.08 eV without RPBE)", "signs": "agree"}, "in_rev-vdW-DF2": {"bonded": "C to 2 Rh; O to 2 Rh", "bonds_to_the_slab_Å": {"C5–Rh(s)": [2.06, 2.06], "O6–Rh(s)": [2.13, 2.13]}, "own_bonds_Å": {"C1–H2": 1.1, "C1–H3": 1.1, "C1–H4": 1.1, "C1–C5": 1.51, "C5–O6": 1.35}, "bader_charge_e": -0.47, "bader_charges_e": {"C1": 0.02, "H2": 0.04, "H3": 0.03, "H4": 0.04, "C5": 0.39, "O6": -0.97}, "work_function_eV": {"clean": 5.37, "with_it": 5.07}, "d_band_centre_of_the_bonded_atoms_when_clean_eV": -1.69, "largest_move_of_a_slab_atom_Å": 0.08, "wavenumbers_cm-1": "120 154 165 262 274 335 420 558 890 934 1050 1086 1324 1404 1409 2919 2979 3037", "poses_and_their_eV_above_it_on_the_structures_mesh": [["C to 2 Rh; O to 2 Rh", 0.0], ["C to 1 Rh; O to 1 Rh", 0.27]], "structure_Å": "C1 0.00 0.00 2.85; H2 0.88 0.34 3.41; H3 0.02 -1.09 2.77; H4 -0.90 0.31 3.40; C5 0.00 0.65 1.48; O6 0.00 2.00 1.54; Rh(s) 1.32 -0.07 0.07; Rh(s) -1.32 -0.07 0.07; Rh(s) 1.39 2.63 0.06; Rh(s) -1.39 2.63 0.06"}, "run_times": ["a search for a fragment's poses with the learned potential PET-MAD (86 atoms): 687 s on 16 vCPUs (Intel Xeon).", "relaxations with a learned potential, and not DFT (86 atoms): 16 s on one shared H100.", "rev-vdW-DF2 relaxation of a slab, 3 runs (80 to 86 atoms): 67 to 130 s each on 16 vCPUs (AMD EPYC, Intel Xeon).", "rev-vdW-DF2 single point on a slab, with a search for lower electronic states, 3 runs (80 to 86 atoms): 36 to 509 s each on 16 vCPUs (AMD EPYC).", "r²SCAN+rVV10 single point on a slab, with a search for lower electronic states, 2 runs (80 to 86 atoms): 157 to 245 s each on 16 vCPUs (AMD EPYC).", "optB88-vdW single point on a slab, with a search for lower electronic states, 2 runs (80 to 86 atoms): 71 to 129 s each on 16 vCPUs (AMD EPYC, Intel Xeon).", "RPBE single point on a slab, with a search for lower electronic states, 2 runs (80 to 86 atoms): 52 to 153 s each on 16 vCPUs (AMD EPYC, Intel Xeon).", "rev-vdW-DF2 force constants of an adsorbate by finite differences in the DFT code (86 atoms): 2,543 s on 16 vCPUs (Intel Xeon)."]}